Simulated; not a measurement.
{"formula": "K3P6N11", "space_group": "P4_132", "property": "point defect", "of": {"defect": "N vacancy", "site": ["N", "12d", 0.125, 0.1976, 0.4476]}, "method": {"name": "r²SCAN supercell at one k-point, searched from several starting structures in PBEsol, corrected for its size, and set against HSE06's band edges", "program": "VASP 6.6.1, with our DFT code for the band edges and the permittivity, and pydefect 0.10.1 for the correction", "known_error": "Seven anion vacancies' levels were 0.6 eV from measured ones on average; formation energies were 0.5 eV off for Schottky and Frenkel pairs, nearly all in halides, and a like calculation of neutral oxygen vacancies was 0.8 eV off."}, "notes": ["Charges from +3 to −3 were calculated, in a supercell of 80 atoms whose images lie 10.4 Å apart. There, at one mean-value k-point, away from Γ, VASP relaxed 21 defect structures with PBEsol, and then, with r²SCAN, the best at each charge that the defect held. A relaxation stops, often at its first step in the second functional, once it is predicted to gain under 4 meV more in the first or 8 meV in the second, and that gain is counted. One that runs out of steps may have up to 50 meV left. The size correction (after Kumagai and Oba) uses a static permittivity of 8.5. Of three sites it is on the one that is lowest at a charge of +3, by 0.38 and 0.73 eV in PBEsol. Its other charges were started only there, and on another site its levels may differ.", "The remaining notes are on the crystal's structure and ground state.", "The gap in r²SCAN is typically 20 to 30% too narrow, by our tests."], "caution": "Some of these results are doubtful; see the notes after them.", "structure": {"cell": {"a": 10.409}, "sites": [["K", "4a", 0.375, 0.375, 0.375], ["K", "8c", 0.7506, 0.7506, 0.7506], ["P", "24e", 0.0334, 0.8221, 0.5516], ["N", "8c", 0.2037, 0.2037, 0.2037], ["N", "12d", 0.125, 0.1976, 0.4476], ["N", "24e", 0.0139, 0.3556, 0.2791]], "relaxed_in": "r²SCAN", "starting_structure": "a calculated one from the Materials Project"}, "values": {"host_band_gap_eV": 5.39, "stable_charges": [1, 0, -1, -2, -3], "further_charges_may_be_stable": true, "transition_levels": [{"charges": "+1/0", "above_valence_band_eV": 3.03, "below_conduction_band_eV": 2.36}, {"charges": "0/-1", "above_valence_band_eV": 3.48, "below_conduction_band_eV": 1.92}, {"charges": "-1/-2", "above_valence_band_eV": 4.38, "below_conduction_band_eV": 1.02}, {"charges": "-2/-3", "above_valence_band_eV": 4.45, "below_conduction_band_eV": 0.95}], "formation_energy_with_fermi_level_at_valence_band_top_eV": {"+1": -0.4, "0": 2.63, "-1": 6.12, "-2": 10.49, "-3": 14.94}, "formation_energy_with_fermi_level_in_mid_gap_eV": 2.3, "growth_for_these_energies": {"chemical_potentials_from_elements_at_0_K_eV": {"N": -0.96}, "in_equilibrium_with": ["solid K₃P₇ (structure by analogy)", "solid K₂P₃ from the Materials Project"]}, "unpaired_electrons": {"+1": 0, "0": 1, "-1": 0, "-2": 1, "-3": 0}, "capture_of_a_carrier": {"charge_before": 0, "captures": "hole", "zero_phonon_line_eV": 3.03, "relaxation_energy_eV": 1.19, "mean_phonon_energy_meV": 77, "huang_rhys_factor": null, "classical_barrier_to_nonradiative_capture_eV": 0.71, "emission_peak_if_radiative_eV": 1.84, "emission_width_at_300_K_eV": 0.75}}, "ground_state": {"method": "r²SCAN", "program": "our DFT code", "energy_above_hull_meV_per_atom": 0, "magnetic_order": "none"}, "notes_on_the_results": {"notes": ["Aligned by the mean electrostatic potential, HSE06's valence-band top lies 0.64 eV below r²SCAN's, and its conduction-band bottom 0.17 eV above r²SCAN's, whose gap is 4.58 eV with the supercell's settings. Unless it is said below, a deep level stays put while those edges move, so its depth changes by that edge's shift.", "At a charge of +1, its 2 nearest P (at first 1.63 Å away) move by under 0.05 Å on average. At a charge of 0, with one unpaired electron and 66% of the atoms' spin on two P and one N, its 2 nearest P (at first 1.63 Å away) move by under 0.05 Å on average. At a charge of −1, its 2 nearest P (at first 1.63 Å away) move about 0.05 Å inwards. At a charge of −2, with one unpaired electron and 50% of the atoms' spin on one P, one P atom nearby moves 1.1 Å, and then has 2 N at 1.64 to 1.70 Å. At a charge of −3, one P atom nearby moves 1.0 Å, and then has 2 N at 1.68 Å, while one other P atom moves 1.0 Å.", "By these energies the crystal can't form from N₂ at 1000 K and 1 bar (−1.03 eV for N), so the growth that needs the least of that gas is taken, whether or not it is the best.", "At a charge of 0 the defect can capture a hole from the valence-band top, which frees 3.03 eV. The atoms then move, by 4.3 amu^½ Å in mass-weighted distance, and give 1.19 eV to phonons, so the emission peaks at 1.84 eV. Of that relaxation, 0.30 eV is the correction for the cell's size, mostly for the ions' polarisation beyond it. The motion and its forces are only those within the cell. By the forces that set off that motion, the phonons' mean energy is 77 meV, and so the Huang–Rhys factor is 15. That makes the band 0.72 eV wide at half its height in the cold, and 0.75 eV at 300 K. The two states' parabolas cross 0.71 eV up, which is the classical barrier to capture without light. Any error in HSE06's gap passes into these energies. Stiff modes rule the phonons' mean energy, and far softer ones the atoms' motion, so that Huang–Rhys factor can't be trusted. The hole is taken from its band's edge, though by this method it first traps itself in this crystal, by 0.32 eV, which would lower the zero-phonon line by as much. In our tests in GaN, this method's emission peaks were 0.15 to 0.9 eV too low.", "A separate search, for the crystal's doping limits, found this defect lower, with a formation energy at the valence-band top of 5.43 eV at a charge of −1 and 9.84 eV at −2, though perhaps on another site. So a stable charge or a level may be missing or wrong here.", "With the Fermi level less than 0.40 eV above the valence-band top, or less than 0.41 eV below the conduction-band bottom, its energy is below zero, so it would form until it had pushed the Fermi level back.", "The size correction reaches 2.1 eV, so the energy at a charge of −3 is less sure. The charge −2 is stable by only 0.04 eV, which is within this method's error, so it may not be stable at all. Only the nearest neighbours are listed, so longer bonds may be left out. HSE06 often makes so wide a gap too narrow, by a few tenths of an eV or, in the widest, by over 2 eV, so levels may lie further from one edge or both than is given, and one just inside the true gap may be missed. The edges' error also passes into the formation energies of charged states, and of those with a shallow or localised carrier."]}, "run_times": {"this_property": ["Our DFT code, r²SCAN single point (80 atoms, 3×3×3 k-mesh): 14 s on 16 vCPUs (Intel Xeon).", "Our DFT code, HSE06 single point (80 atoms, 4 k-points): 1.7 min on 32 vCPUs (Intel Xeon).", "Our DFT code, r²SCAN single point with band energies (80 atoms, 3×3×3 k-mesh, bands at 4 k-points): 13 s on 16 vCPUs (AMD EPYC).", "Our DFT code, r²SCAN DFPT Γ-point phonons, permittivity and Born charges with their ground state (80 atoms, 3×3×3 k-mesh, further k-points of its own for the field's response): 4.7 min on 16 vCPUs (AMD EPYC).", "pydefect, finite-size charge corrections, 24 runs: 2 to 4 s each on 4 vCPUs, summing to 56 s.", "Its runs, timed or not, include those on the perfect crystal, and any on an element, but not those behind its hull of competing phases."]}}